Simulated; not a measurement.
{"property": "adsorption energy beyond DFT", "adsorbate": "MoOCl4", "adsorbate_name": "tetrachlorooxomolybdenum", "adsorbate_formula": "Cl4MoO", "surface": "α-cristobalite SiO₂(101) with 4.9 single silanols per nm²", "series": ["Adsorption of compounds of Mo on α-cristobalite SiO₂(101) with 4.9 single silanols per nm², changing the ligands", "Adsorption of MoOCl4 on hydroxylated crystalline oxides, changing the oxide", "Adsorption of MoOCl4 on hydroxylated SiO₂, changing its form and face", "Adsorption of MoOCl4 on the metals, nitrides and oxides that meet in selective deposition, changing the surface"], "definition": "The energy of the slab with one adsorbate, less those of the relaxed clean slab and the free adsorbate, so that a negative one means binding. It has no zero-point, thermal or spin–orbit term.", "slab": "The slab was cut from the bulk crystal, with two sheets of tetrahedra. Its lowest layers are held at the bulk's places, and their cut bonds are capped with H. Its top was annealed with the learned potential PET-MAD-S 1.6, and r²SCAN+rVV10 then chose among several forms. Its cell has 64 O, 32 Si and 16 H, and one adsorbate on one side, which is 0.61 per nm².", "structures": "A value beyond DFT is from single points on r²SCAN+rVV10's lattice and structures, and not at its own minimum. The structure with the adsorbate is the lowest found in which it stays whole, from poses that learned potentials proposed. Its Mo is bonded to 1 O of the surface. It accepts 1 hydrogen bond.", "methods": {"RPA": "Exact exchange and the RPA's correlation on PBEsol's orbitals, with PAW, cutoffs of 570 eV for the orbitals and 200 eV for the response, and the DFT code's own corrections for that cutoff and for the mesh. It takes the whole slab, without spin, in a cell 22 Å high, with the Γ point, and the free adsorbate in a box. rSE adds renormalised single excitations.", "CCSD(T)-corrected": "The slab's value in RPA+rSE, plus CCSD(T)'s less RPA+rSE's on the slab's atoms that lie round the adsorbate, which are cut alike from the clean slab. With H on their 13 cut bonds they make a cluster of 2 separate pieces, H12O6Si5 and H4OSi. CCSD(T) is MP2, extrapolated from triple- and quadruple-zeta sets with half of the counterpoise correction, plus its difference from MP2 in the smaller set, with frozen cores, frozen natural orbitals and a tolerance of 1 meV. The sets are correlation-consistent, with diffuse functions on Cl and O, and core–valence ones on Mo, with a pseudopotential past Ni. The cluster's RPA is extrapolated like its MP2, and its functionals take the larger set.", "the functionals": "Plane-wave PAW DFT, with a dipole correction and Gaussian smearing of 0.01 eV, extrapolated to none. r²SCAN+rVV10 relaxed the slabs at a cutoff of 570 eV with the Γ point. rev-vdW-DF2, RPBE-D3, HSE06-D3 and ωB97M-V are self-consistent single points on those structures, at 510 eV (570 for ωB97M-V). D3 is the dftd3 library's, with zero damping for RPBE and Becke–Johnson damping for HSE06. The free adsorbate is in a box, at Γ. The DFT code's cutoffs are the middle of a smooth edge, and its single points have its search for lower electronic states. The slab's runs have no spin, and that with the adsorbate was tested for a magnetic state."}, "known_errors": {"beyond DFT": "This sort of face and adsorbate is unchecked against measurements. Against 14 measured energies of small molecules on hydroxylated silica, CCSD(T)-corrected erred by 0.43 eV (79%) on average, nearly all by binding too strongly, which missed our marks; r²SCAN+rVV10 erred by 0.51 eV (95%) in the same cases. All but one set a powder against the best site of one patch of glass, which is a hollow or a strained Si. In tests of convergence alone, a finer mesh or a higher response cutoff moved the RPA by 0.01 eV (1%) on average. A larger cluster moved the corrected value by 0.01 eV (1%). It also keeps the difference between RPA+rSE in plane waves and in Gaussians, which was 0.02 eV (2%) on average and 0.09 eV at most.", "the functionals": "Against 14 measured energies of small molecules on hydroxylated silica, r²SCAN+rVV10 failed our check. It missed them by 0.51 eV on average (95% of their mean), mostly binding too strongly, and changes between like cases by 0.30 eV (326%). The other methods' errors in the energies were 83% in rev-vdW-DF2, 78% in RPBE-D3, 101% in HSE06-D3 and 93% in ωB97M-V. All but one of those cases set a powder against the best site of a small patch of glass, which has deep hollows and strained Si. They leave out additions across a Si–O bond, by a rule made after the first results. On quartz, the one crystal, r²SCAN+rVV10's error was 5%. None of those adsorbates had Cl or Mo. In 76 adsorptions of molecules on silicon and, less often, its oxide and nitride, mostly weak ones, the mean differences from our values corrected to CCSD(T) were 8% (0.05 eV) for r²SCAN+rVV10, 10% for rev-vdW-DF2, 12% for ωB97M-V, 15% for RPBE-D3 and 17% for HSE06-D3. In 70 random cases, two searches that were at least as thorough as this one differed by over 0.05 eV in five (by up to 1.2 eV, or about 50%), and in a sixth only one of them found a minimum with the molecule whole. So a lower structure is missed in a few per cent or more. In 25 cases, 1.3 to 2 times the area moved the energy by 0.02 eV on average (1%), and 0.19 at most. In 27 cases on nine crystalline faces, a slab half as thick again moved it by 0.01 eV on average (1%) and 0.08 at most, but on rutile TiO₂(110) the thickness moved it by up to 0.3 eV (12%)."}, "adsorption_energy_eV": {"CCSD(T)-corrected": -0.9, "RPA+rSE": -0.96, "RPA": -0.75, "r²SCAN+rVV10": -0.94, "rev-vdW-DF2": -0.76, "RPBE-D3": -0.72, "HSE06-D3": -1.0, "ωB97M-V": -0.97}, "agreement": "All the methods agree on the sign.", "by_how_much_each_binds_more_than_that_CCSD(T)_value_percent": {"RPA+rSE": 7, "RPA": -17, "r²SCAN+rVV10": 4, "rev-vdW-DF2": -16, "RPBE-D3": -20, "HSE06-D3": 11, "ωB97M-V": 8}, "parts_of_RPA+rSE_eV": {"without_correlation": 0.31, "RPA_correlation": -1.06, "single_excitations": -0.21}, "the_cluster": {"adsorption_energy_on_it_alone_eV": {"r²SCAN+rVV10": -0.66, "ωB97M-V": -0.67, "Hartree–Fock": 0.09, "MP2": -0.78, "RPA": -0.53, "RPA+rSE": -0.71, "CCSD(T)": -0.65}, "the_slab's_CCSD(T)_value_with_r²SCAN+rVV10_in_place_of_RPA+rSE_eV": -0.93, "whole_counterpoise_correction_of_extrapolated_MP2_eV": 0.029, "largest_T1_diagnostic": 0.026, "structure": {"about": "In Å, with z along the outward normal. The cluster's last 13 H are its caps.", "adsorbate": ["Mo 0.00 0.00 0.00", "O -0.44 -0.24 1.57", "Cl -1.04 -1.79 -0.99", "Cl 1.98 -1.17 -0.02", "Cl -1.75 1.32 -0.70", "Cl 1.25 1.96 0.27"], "cluster": ["Si 1.14 -3.05 -4.33", "Si -2.59 0.18 -4.30", "O -1.12 -0.42 -4.01", "O -2.47 1.75 -3.97", "O 1.24 -1.47 -4.01", "Si 0.43 -0.10 -3.82", "Si -3.31 3.13 -3.83", "Si 0.47 4.78 -3.42", "Si -1.20 -4.80 -3.46", "O 0.09 -3.83 -3.38", "O 0.77 0.46 -2.30", "O -3.09 3.82 -2.38", "H 1.72 0.64 -2.16", "H -2.21 3.71 -1.98", "O 0.09 4.13 -1.99", "H 0.68 3.54 -1.51", "H 0.71 -3.25 -5.74", "H 2.50 -3.59 -4.08", "H -3.00 -0.04 -5.71", "H -3.57 -0.53 -3.43", "H 0.90 0.92 -4.78", "H -2.84 4.07 -4.88", "H -4.73 2.76 -4.05", "H 0.69 3.75 -4.46", "H -0.75 5.55 -3.78", "H 1.65 5.69 -3.36", "H -1.00 -5.81 -4.53", "H -2.40 -3.98 -3.78", "H -1.53 -5.46 -2.18"]}}, "run_times": ["r²SCAN+rVV10 and ωB97M-V on capped clusters or the free adsorbate, in a quadruple-zeta basis, in the DFT code (35 atoms): 12 s on one H200.", "r²SCAN+rVV10 and ωB97M-V on capped clusters or the free adsorbate, in a quadruple-zeta basis, in the DFT code (6 atoms): 15 s on 16 vCPUs (AMD EPYC).", "MP2 on capped clusters or the adsorbate, in triple- and quadruple-zeta bases, in the DFT code (35 atoms): 105 s on one H200.", "MP2 on capped clusters or the adsorbate, in triple- and quadruple-zeta bases, in the DFT code (6 atoms): 14 s on 16 vCPUs (AMD EPYC).", "the RPA on PBEsol's orbitals, for capped clusters or the adsorbate, in triple- and quadruple-zeta bases, in the DFT code (35 atoms): 76 s on one H200.", "the RPA on PBEsol's orbitals, for capped clusters or the adsorbate, in triple- and quadruple-zeta bases, in the DFT code (6 atoms): 14 s on 16 vCPUs (AMD EPYC).", "CCSD(T) on capped clusters or the free adsorbate, in a triple-zeta basis, in the DFT code (35 atoms): 30 s on one H200.", "CCSD(T) on capped clusters or the free adsorbate, in a triple-zeta basis, in the DFT code (6 atoms): 33 s on 16 vCPUs (AMD EPYC).", "the RPA on PBEsol's orbitals, in the DFT code, 2 runs (112 to 118 atoms): 78 to 83 s each on one H200.", "the RPA on PBEsol's orbitals, for the free adsorbate, in the DFT code (6 atoms): 27 s on one H200."]}